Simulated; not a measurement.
{"formula": "Rb2NaNp3O12", "space_group": "R-3m", "property": "refractive index and optical absorption", "method": {"name": "r²SCAN by independent particles, moved to HSE06's gap, without excitons, local fields, phonons or spin–orbit coupling", "program": "dft", "known_error": "In our tests on 54 crystals with direct gaps over 1.2 eV, it missed the refractive index measured below the gap by 3% on average, while Abbe numbers were about a quarter too high, and absorption near the edge was often only half the measured."}, "notes": ["The onsets share the error of HSE06's gap. In our three tests on gaps that end in an empty f level, HSE06 without spin–orbit coupling lay 0 to 1.1 eV above the measured optical gap.", "The remaining notes are on the crystal's structure and ground state.", "Where empty 5f levels set the gap, that in r²SCAN can be far narrower than a hybrid functional's, and we haven't tested it against measurement.", "With spin–orbit coupling a gap in r²SCAN is usually too narrow, so it needn't be nearer the real one than the gap without."], "caution": "Some of these results are doubtful; see the notes after them.", "values": {"refractive_index_at_long_wavelengths": 2.05, "electronic_permittivity": 4.22, "refractive_index_at_589_nm": 2.18, "refractive_index_at_589_nm_by_polarisation": {"across c": 2.27, "along c": 2.0}, "birefringence_at_long_wavelengths": 0.149, "birefringence_at_589_nm": 0.265, "abbe_number": null, "onset_of_direct_absorption_at_1_per_μm_eV": 3.02, "onset_above_band_gap_eV": 0.3, "onset_of_direct_absorption_at_10_per_μm_eV": 3.28, "direct_absorption_at_589_nm_per_μm": 0, "efficiency_of_an_ideal_solar_cell_0.5_μm_thick_by_direct_absorption_percent": 4.9}, "structure": {"cell": {"a": 8.028, "c": 17.417}, "sites": [["Rb", "6c", 0, 0, 0.3817], ["Na", "3a", 0, 0, 0], ["Np", "9d", 0.5, 0, 0.5], ["O", "18h", 0.1279, 0.8721, 0.1763], ["O", "18h", 0.1529, 0.8471, 0.9372]], "relaxed_in": "r²SCAN", "starting_structure": "a calculated one from the Alexandria database"}, "ground_state": {"method": "r²SCAN", "program": "dft", "energy_above_hull_meV_per_atom": 66, "magnetic_order": "none"}, "notes_on_the_results": {"notes": ["Every transition is moved up by 1.51 eV, which makes the least direct gap 2.72 eV, as in HSE06. That is also its band gap.", "The transition across r²SCAN's least direct gap, at Γ, is forbidden or nearly so: its Kane energy 2|p|²/m is under 0.01 eV. The first transition at that point whose mean Kane energy is 1 eV or more lies 1.96 eV higher.", "Some polarisation reaches 1 per μm at 3.00 eV, and at 3.65 eV all of them do, a spread of 0.64 eV. By axis, it is first reached at 3.00 eV across c and 3.65 eV along c.", "Up to 10 eV, the mean ε₂, smoothed by 0.1 eV, has 5 peaks, of which the lowest in energy and the most prominent are 3.7 at 3.5 eV, 5.3 at 4.0 eV, 3.7 at 6.7 eV and 3.6 at 8.7 eV.", "The mean index rises by 0.1322 from 656 to 486 nm, for an Abbe number of 9.0, which doesn't count, since the crystal absorbs at or near those wavelengths.", "Sunlight (AM1.5G) offers 3.8 mA/cm² above the band gap of 2.72 eV, of which a film 500 nm thick on a mirror, with no reflection at its front, absorbs 2.2. With only the radiative loss of a perfect absorber with that gap, a film's efficiency would be 4.9%. That is as uncertain as the absorption near the edge.", "The shift exceeds the gap that it corrects, so the strength of the absorption near the edge is uncertain. With an empty 5f shell, the real absorption can begin far under HSE06's gap. UO₃'s begins about 1 eV under it (Wei et al., Chem. Sci. 16, 6744, 2025), and uranyl salts absorb from 2.5 eV (Skrodzki et al., Sci. Rep. 8, 11629, 2018), though our HSE06 gives UO₂F₂ a gap of 5.0 eV. If p, d or f levels of Np form a band edge, spin–orbit coupling mixes them, which can brighten a weak or forbidden transition, though not one that parity forbids, and can shrink the spread between polarisations. r²SCAN misplaces the f levels of Np, so the transitions from or to them are unreliable.", "Spin–orbit coupling, which is left out, narrows the least direct gap by 0.41 eV, and may move the onsets by as much. A solar cell's efficiency could be far from this one."]}, "run_times": {"this_property": ["HSE06 single point (18 atoms, 4×4×4 k-mesh): 69 s on 16 vCPUs (Intel Xeon).", "r²SCAN single point with independent-particle optics, 2 runs (18 atoms, 4×4×4 k-mesh): 32 s (1 k-point for the optics, 61 empty bands) and 8.2 min (101 empty bands, k·p interpolation between the k-points) on 4 vCPUs (Intel Xeon).", "Together these used 53 vCPU-minutes."]}}